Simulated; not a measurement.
{"formula": "CaYAu5Ga2", "space_group": "P4/mmm", "property": "plasma frequency and Fermi velocity", "method": {"name": "r²SCAN", "program": "The DFT code and BoltzTraP2 26.3.1", "known_error": "In our tests on 28 metals, its plasma frequencies missed the measured ones by 13% in the median and were mostly too high, most of all in the magnets Fe and FeSn, at 1.7 and 2.6 times the measured."}, "notes": ["BoltzTraP2 interpolated the bands from 726 irreducible k-points. The sums over the Fermi surface are at 300 K, without spin–orbit coupling. The plasma frequency is Drude's, unscreened. All electrons are taken to have one mean free path λ, which isn't calculated. Correlations that make electrons heavier are left out."], "structure": {"cell": {"a": 4.451, "c": 8.961}, "sites": [["Ca", "1a", 0, 0, 0], ["Y", "1b", 0, 0, 0.5], ["Au", "1c", 0.5, 0.5, 0], ["Au", "4i", 0, 0.5, 0.2294], ["Ga", "2h", 0.5, 0.5, 0.3656]], "relaxed_in": "r²SCAN", "starting_structure": "a calculated one from the Alexandria database"}, "values": {"plasma_frequency_eV": 5.38, "rms_fermi_velocity_1e5_m_per_s": 7.56, "resistivity_times_mean_free_path_1e-16_ohm_m2": 13.7, "lowest_plasma_frequency_eV": 5.03, "highest_plasma_frequency_eV": 5.54, "resistivity_times_mean_free_path_along_best_axis_1e-16_ohm_m2": 13.0, "resistivity_times_mean_free_path_along_worst_axis_1e-16_ohm_m2": 15.1}, "ground_state": {"method": "r²SCAN", "program": "dft", "energy_above_hull_meV_per_atom": 94, "magnetic_order": "none"}, "notes_on_the_results": {"notes": ["The plasma frequency is 5.54 eV in the ab plane and 5.03 along c, with a root mean square of 5.38. On their own k-mesh, these sums have 0.38 states per eV and atom at the Fermi level.", "The resistivity times λ is 13.0 × 10⁻¹⁶ Ω m² in the ab plane and 15.1 along c, with a harmonic mean of 13.7."]}, "run_times": {"this_property": ["r²SCAN single point with band energies (9 atoms, 294 k-points, bands at 56 k-points): 20 s on 4 vCPUs (AMD EPYC).", "r²SCAN single point with band energies, 6 runs (9 atoms, 294 k-points): from 9 s (bands at 126 k-points) to 21 s (bands at 320 k-points) on 16 vCPUs, summing to 89 s.", "BoltzTraP2, band interpolation and Boltzmann transport, 4 runs (9 atoms): from 10 s (6 bands, 56 irreducible k-points) to 19 s (7 bands, 726 irreducible k-points) on 4 vCPUs (Intel Xeon), summing to 52 s.", "Together these used 29 vCPU-minutes."]}}